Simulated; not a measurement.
{"formula": "Y2Pd3PtGe4", "space_group": "P-4m2", "property": "plasma frequency and Fermi velocity", "method": {"name": "r²SCAN", "program": "The DFT code and BoltzTraP2 26.3.1", "known_error": "In our tests on 28 metals, its plasma frequencies missed the measured ones by 13% in the median and were mostly too high, most of all in the magnets Fe and FeSn, at 1.7 and 2.6 times the measured."}, "notes": ["BoltzTraP2 interpolated the bands from 1800 irreducible k-points. The sums over the Fermi surface are at 300 K, without spin–orbit coupling. The plasma frequency is Drude's, unscreened. All electrons are taken to have one mean free path λ, which isn't calculated. Correlations that make electrons heavier are left out."], "values": {"plasma_frequency_eV": 4.87, "rms_fermi_velocity_1e5_m_per_s": 5.64, "resistivity_times_mean_free_path_1e-16_ohm_m2": 12.4, "lowest_plasma_frequency_eV": 3.96, "highest_plasma_frequency_eV": 5.27, "resistivity_times_mean_free_path_along_best_axis_1e-16_ohm_m2": 10.7, "resistivity_times_mean_free_path_along_worst_axis_1e-16_ohm_m2": 18.7}, "structure": {"cell": {"a": 4.228, "c": 10.258}, "sites": [["Y", "2g", 0, 0.5, 0.2477], ["Pd", "1a", 0, 0, 0], ["Pd", "2g", 0, 0.5, 0.6318], ["Pt", "1b", 0.5, 0.5, 0], ["Ge", "1c", 0.5, 0.5, 0.5], ["Ge", "1d", 0, 0, 0.5], ["Ge", "2g", 0, 0.5, 0.8669]], "relaxed_in": "r²SCAN", "starting_structure": "a calculated one from the Alexandria database"}, "ground_state": {"method": "r²SCAN", "program": "dft", "energy_above_hull_meV_per_atom": 47, "magnetic_order": "none"}, "notes_on_the_results": {"notes": ["The plasma frequency is 5.27 eV in the ab plane and 3.96 along c, with a root mean square of 4.87. On their own k-mesh, these sums have 0.52 states per eV and atom at the Fermi level.", "The resistivity times λ is 10.7 × 10⁻¹⁶ Ω m² in the ab plane and 18.7 along c, with a harmonic mean of 12.4."]}, "run_times": {"this_property": ["r²SCAN single point with band energies (10 atoms, 256 k-points, bands at 50 k-points): 26 s on 4 vCPUs (AMD EPYC).", "r²SCAN single point with band energies, 9 runs (10 atoms, 256 k-points): from 17 s (bands at 126 k-points) to 38 s (bands at 900 k-points) on 16 vCPUs (AMD EPYC), summing to 4.3 min.", "BoltzTraP2, band interpolation and Boltzmann transport, 5 runs (10 atoms, 7 bands): from 6 s (126 irreducible k-points) to 40 s (1,800 irreducible k-points) on 4 vCPUs (AMD EPYC), summing to 79 s.", "Together these used 76 vCPU-minutes."]}}